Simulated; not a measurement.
{"series": "the reactions of one O vacancy (at O89, a vacancy of O) in a stack of amorphous Al₂O₃ on SnO(001), by the reagent", "what_changes": "the reagent", "about": "These values are gathered from the members' own records, and the series may have further members that aren't given here. A pair of members is compared in the methods that have both. The methods disagree on it if two put it in opposite orders, each by more than any stated margin, and it's otherwise too close to tell if one is within that margin. Signs are counted likewise. A percentage is null where the mean size is within the margin. Agreement between methods doesn't show that they're right.", "quantities": [{"quantity": "the barrier from the start, in eV", "methods_and_checks": [{"for": ["H that leaves"], "about": "Plane-wave PAW DFT, with waves that fade out about a cutoff of 510 eV and end at 561, the one k-point (¼, ¼, ¼) and 0.01 eV of Gaussian smearing. A learned potential proposed each route, and r²SCAN and HSE06 each relaxed its ends and its elastic band, unless a member's note says otherwise. The other hybrids are single points on HSE06's path, and the other functionals on r²SCAN's. Each member has its own lowest route, so the partner atoms can differ, as well as what the series changes. A route has a start and an end. Each is this route's own local minimum, with the reactants or the products side by side, and their lowest form can lie well under it. In this stack r²SCAN has rVV10 and HSE06 has D3(BJ), and the others have no dispersion. Against 10 measured activation energies of H₂'s reaction with dangling bonds and of the H's loss, with zero-point terms, HSE06 was 0.35 eV off on average (16% of their size). That missed our marks, but beat predicting no change between like cases. The others' mean misses were: HISS 0.36 eV (17%), r²SCAN 0.39 eV (18%). At the Si and Ge of a channel, its barriers counted from H₂ in the gas were on average 0.33 eV too low (21%), and its energies to free an H atom 0.48 eV too high (18%). Some of the measured barriers count from H₂ dissolved in the oxide, which could move that first error by 0.1 eV (6%) either way. Those are all in Si, SiGe, SiC or SiO₂, and no other material's, passivant's or step's energy was checked."}, {"for": ["H₂"], "about": "Plane-wave PAW DFT, with waves that fade out about a cutoff of 510 eV and end at 561, the one k-point (¼, ¼, ¼) and 0.01 eV of Gaussian smearing. A learned potential proposed each route, and r²SCAN and HSE06 each relaxed its ends and its elastic band, unless a member's note says otherwise. The other hybrids are single points on HSE06's path, and the other functionals on r²SCAN's. Each member has its own lowest route, so the partner atoms can differ, as well as what the series changes. A route has a start and an end. Each is this route's own local minimum, with the reactants or the products side by side, and their lowest form can lie well under it. A site alone was relaxed once from the clean stack's structure, with no search for lower forms. In this stack r²SCAN has rVV10 and HSE06 has D3(BJ), and the others have no dispersion. Against 10 measured activation energies of H₂'s reaction with dangling bonds and of the H's loss, with zero-point terms, HSE06 was 0.35 eV off on average (16% of their size). That missed our marks, but beat predicting no change between like cases. The others' mean misses were: HISS 0.36 eV (17%), r²SCAN 0.39 eV (18%). At the Si and Ge of a channel, its barriers counted from H₂ in the gas were on average 0.33 eV too low (21%), and its energies to free an H atom 0.48 eV too high (18%). Some of the measured barriers count from H₂ dissolved in the oxide, which could move that first error by 0.1 eV (6%) either way. Those are all in Si, SiGe, SiC or SiO₂, and no other material's, passivant's or step's energy was checked."}], "members": [{"member": "H that leaves", "note": "The step is H in the O vacancy → the vacancy + H on a nearby anion, in a cell of charge +1.", "HSE06": 1.6, "HISS": 1.73, "r²SCAN": 1.61}, {"member": "H₂", "note": "The step is the O vacancy + H₂ → 2 H on its cations.", "HSE06": 1.13, "HISS": 1.14, "r²SCAN": 1.06, "RPBE": 1.03}], "agreement": {"margin": 0.05, "all methods": {"on_each_member's_sign": {"agree": 2, "disagree": 0}, "on_each_pair's_order": {"agree": 1, "disagree": 0}}, "HISS against HSE06": {"on_each_member's_sign": {"agree": 2, "disagree": 0}, "on_each_pair's_order": {"agree": 1, "disagree": 0}, "mean_difference": 0.07, "mean_absolute_difference_as_percent_of_the_mean_size": 5.1, "mean_absolute_difference_in_changes_between_members_as_percent_of_their_mean_size": 25.5}, "r²SCAN against HSE06": {"on_each_member's_sign": {"agree": 2, "disagree": 0}, "on_each_pair's_order": {"agree": 1, "disagree": 0}, "mean_difference": -0.03, "mean_absolute_difference_as_percent_of_the_mean_size": 2.9, "mean_absolute_difference_in_changes_between_members_as_percent_of_their_mean_size": 17.0}}}, {"quantity": "the reverse barrier, in eV", "methods_and_checks": [{"for": ["H that leaves"], "about": "Plane-wave PAW DFT, with waves that fade out about a cutoff of 510 eV and end at 561, the one k-point (¼, ¼, ¼) and 0.01 eV of Gaussian smearing. A learned potential proposed each route, and r²SCAN and HSE06 each relaxed its ends and its elastic band, unless a member's note says otherwise. The other hybrids are single points on HSE06's path, and the other functionals on r²SCAN's. Each member has its own lowest route, so the partner atoms can differ, as well as what the series changes. A route has a start and an end. Each is this route's own local minimum, with the reactants or the products side by side, and their lowest form can lie well under it. In this stack r²SCAN has rVV10 and HSE06 has D3(BJ), and the others have no dispersion. Against 10 measured activation energies of H₂'s reaction with dangling bonds and of the H's loss, with zero-point terms, HSE06 was 0.35 eV off on average (16% of their size). That missed our marks, but beat predicting no change between like cases. The others' mean misses were: HISS 0.36 eV (17%), r²SCAN 0.39 eV (18%). At the Si and Ge of a channel, its barriers counted from H₂ in the gas were on average 0.33 eV too low (21%), and its energies to free an H atom 0.48 eV too high (18%). Some of the measured barriers count from H₂ dissolved in the oxide, which could move that first error by 0.1 eV (6%) either way. Those are all in Si, SiGe, SiC or SiO₂, and no other material's, passivant's or step's energy was checked."}, {"for": ["H₂"], "about": "Plane-wave PAW DFT, with waves that fade out about a cutoff of 510 eV and end at 561, the one k-point (¼, ¼, ¼) and 0.01 eV of Gaussian smearing. A learned potential proposed each route, and r²SCAN and HSE06 each relaxed its ends and its elastic band, unless a member's note says otherwise. The other hybrids are single points on HSE06's path, and the other functionals on r²SCAN's. Each member has its own lowest route, so the partner atoms can differ, as well as what the series changes. A route has a start and an end. Each is this route's own local minimum, with the reactants or the products side by side, and their lowest form can lie well under it. A site alone was relaxed once from the clean stack's structure, with no search for lower forms. In this stack r²SCAN has rVV10 and HSE06 has D3(BJ), and the others have no dispersion. Against 10 measured activation energies of H₂'s reaction with dangling bonds and of the H's loss, with zero-point terms, HSE06 was 0.35 eV off on average (16% of their size). That missed our marks, but beat predicting no change between like cases. The others' mean misses were: HISS 0.36 eV (17%), r²SCAN 0.39 eV (18%). At the Si and Ge of a channel, its barriers counted from H₂ in the gas were on average 0.33 eV too low (21%), and its energies to free an H atom 0.48 eV too high (18%). Some of the measured barriers count from H₂ dissolved in the oxide, which could move that first error by 0.1 eV (6%) either way. Those are all in Si, SiGe, SiC or SiO₂, and no other material's, passivant's or step's energy was checked."}], "members": [{"member": "H that leaves", "note": "The step is H in the O vacancy → the vacancy + H on a nearby anion, in a cell of charge +1.", "HSE06": 0.59, "HISS": 0.68, "r²SCAN": 0.48}, {"member": "H₂", "note": "The step is the O vacancy + H₂ → 2 H on its cations.", "HSE06": 0.94, "HISS": 0.94, "r²SCAN": 0.93, "RPBE": 0.82}], "agreement": {"margin": 0.05, "all methods": {"on_each_member's_sign": {"agree": 2, "disagree": 0}, "on_each_pair's_order": {"agree": 1, "disagree": 0}}, "HISS against HSE06": {"on_each_member's_sign": {"agree": 2, "disagree": 0}, "on_each_pair's_order": {"agree": 1, "disagree": 0}, "mean_difference": 0.045, "mean_absolute_difference_as_percent_of_the_mean_size": 5.9, "mean_absolute_difference_in_changes_between_members_as_percent_of_their_mean_size": 25.7}, "r²SCAN against HSE06": {"on_each_member's_sign": {"agree": 2, "disagree": 0}, "on_each_pair's_order": {"agree": 1, "disagree": 0}, "mean_difference": -0.06, "mean_absolute_difference_as_percent_of_the_mean_size": 7.8, "mean_absolute_difference_in_changes_between_members_as_percent_of_their_mean_size": 28.6}}}, {"quantity": "the reaction energy, in eV", "methods_and_checks": [{"for": ["H that leaves"], "about": "Plane-wave PAW DFT, with waves that fade out about a cutoff of 510 eV and end at 561, the one k-point (¼, ¼, ¼) and 0.01 eV of Gaussian smearing. A learned potential proposed each route, and r²SCAN and HSE06 each relaxed its ends and its elastic band, unless a member's note says otherwise. The other hybrids are single points on HSE06's path, and the other functionals on r²SCAN's. Each member has its own lowest route, so the partner atoms can differ, as well as what the series changes. A route has a start and an end. Each is this route's own local minimum, with the reactants or the products side by side, and their lowest form can lie well under it. In this stack r²SCAN has rVV10 and HSE06 has D3(BJ), and the others have no dispersion. Against 10 measured activation energies of H₂'s reaction with dangling bonds and of the H's loss, with zero-point terms, HSE06 was 0.35 eV off on average (16% of their size). That missed our marks, but beat predicting no change between like cases. The others' mean misses were: HISS 0.36 eV (17%), r²SCAN 0.39 eV (18%). At the Si and Ge of a channel, its barriers counted from H₂ in the gas were on average 0.33 eV too low (21%), and its energies to free an H atom 0.48 eV too high (18%). Some of the measured barriers count from H₂ dissolved in the oxide, which could move that first error by 0.1 eV (6%) either way. Those are all in Si, SiGe, SiC or SiO₂, and no other material's, passivant's or step's energy was checked."}, {"for": ["H₂"], "about": "Plane-wave PAW DFT, with waves that fade out about a cutoff of 510 eV and end at 561, the one k-point (¼, ¼, ¼) and 0.01 eV of Gaussian smearing. A learned potential proposed each route, and r²SCAN and HSE06 each relaxed its ends and its elastic band, unless a member's note says otherwise. The other hybrids are single points on HSE06's path, and the other functionals on r²SCAN's. Each member has its own lowest route, so the partner atoms can differ, as well as what the series changes. A route has a start and an end. Each is this route's own local minimum, with the reactants or the products side by side, and their lowest form can lie well under it. A site alone was relaxed once from the clean stack's structure, with no search for lower forms. In this stack r²SCAN has rVV10 and HSE06 has D3(BJ), and the others have no dispersion. Against 10 measured activation energies of H₂'s reaction with dangling bonds and of the H's loss, with zero-point terms, HSE06 was 0.35 eV off on average (16% of their size). That missed our marks, but beat predicting no change between like cases. The others' mean misses were: HISS 0.36 eV (17%), r²SCAN 0.39 eV (18%). At the Si and Ge of a channel, its barriers counted from H₂ in the gas were on average 0.33 eV too low (21%), and its energies to free an H atom 0.48 eV too high (18%). Some of the measured barriers count from H₂ dissolved in the oxide, which could move that first error by 0.1 eV (6%) either way. Those are all in Si, SiGe, SiC or SiO₂, and no other material's, passivant's or step's energy was checked."}], "members": [{"member": "H that leaves", "note": "The step is H in the O vacancy → the vacancy + H on a nearby anion, in a cell of charge +1.", "HSE06": 1.01, "HISS": 1.06, "r²SCAN": 1.13}, {"member": "H₂", "note": "The step is the O vacancy + H₂ → 2 H on its cations.", "HSE06": 0.19, "HISS": 0.19, "r²SCAN": 0.14, "RPBE": 0.21}], "agreement": {"margin": 0.05, "all methods": {"on_each_member's_sign": {"agree": 2, "disagree": 0}, "on_each_pair's_order": {"agree": 1, "disagree": 0}}, "HISS against HSE06": {"on_each_member's_sign": {"agree": 2, "disagree": 0}, "on_each_pair's_order": {"agree": 1, "disagree": 0}, "mean_difference": 0.025, "mean_absolute_difference_as_percent_of_the_mean_size": 4.2, "mean_absolute_difference_in_changes_between_members_as_percent_of_their_mean_size": 6.1}, "r²SCAN against HSE06": {"on_each_member's_sign": {"agree": 2, "disagree": 0}, "on_each_pair's_order": {"agree": 1, "disagree": 0}, "mean_difference": 0.035, "mean_absolute_difference_as_percent_of_the_mean_size": 14.2, "mean_absolute_difference_in_changes_between_members_as_percent_of_their_mean_size": 20.7}}}]}